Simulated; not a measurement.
{"formula": "Y3ScO6", "space_group": "Cmc2_1", "property": "point defect", "of": {"defect": "Cl on O's site", "site": ["O", "8b", 0.1608, 0.0147, 0.2743]}, "method": {"name": "HSE06 supercell at one k-point, with the atoms held where r²SCAN left them after a search in PBEsol, and corrected for its size", "program": "VASP 6.6.1, with our DFT code for the band gap and the permittivities, and pydefect 0.10.1 for the correction"}, "notes": ["Only the nearest neighbours are listed, so longer bonds may be left out.", "The remaining notes are on the crystal's structure and ground state.", "The gap in r²SCAN is typically 20 to 30% too narrow, by our tests."], "caution": "Some of these results are doubtful; see the notes after them.", "structure": {"cell": {"a": 8.909, "b": 10.938, "c": 5.533}, "sites": [["Y", "4a", 0, 0.1028, 0], ["Y", "8b", 0.1998, 0.3874, 0.053], ["Sc", "4a", 0, 0.3388, 0.57], ["O", "4a", 0, 0.2775, 0.2254], ["O", "4a", 0, 0.4825, 0.8346], ["O", "8b", 0.1557, 0.2477, 0.7494], ["O", "8b", 0.1608, 0.0147, 0.2743]], "relaxed_in": "r²SCAN", "starting_structure": "a calculated one from the Alexandria database"}, "values": {"host_band_gap_eV": 5.39, "stable_charges": [1, 0], "further_charges_may_be_stable": true, "transition_levels": [{"charges": "+1/0", "above_valence_band_eV": null, "below_conduction_band_eV": null}]}, "ground_state": {"method": "r²SCAN", "program": "our DFT code", "energy_above_hull_meV_per_atom": 66, "magnetic_order": "none"}, "notes_on_the_results": {"notes": ["Charges from +1 to −1 were calculated, in a supercell of 80 atoms whose images lie 10.5 Å apart. There, at one mean-value k-point, away from Γ, VASP relaxed twelve defect structures with PBEsol, and then, with r²SCAN, the best at each charge that the defect held. A relaxation stops, often at its first step in the second functional, once it is predicted to gain under 4 meV more in the first or 8 meV in the second, and that gain is counted. One that runs out of steps may have up to 50 meV left. The size correction (after Kumagai and Oba) uses a static permittivity of 14.4 to 17.9 by axis. Of three sites it is on the one that is lowest at a charge of +1, by 0.11 and 0.34 eV in PBEsol. Its other charges were started only there, and on another site its levels may differ. Of the four sites that O has, only three were calculated.", "VASP then ran HSE06 on two of the defect's structures and on the perfect cell, with the atoms held. Those are the states that were stable in r²SCAN or might become so, and the hybrid hasn't tested any other charge. The valence-band top is the perfect cell's highest level, moved by r²SCAN's step from its k-point to the true top, and the gap of 5.4 eV is HSE06's by our DFT code.", "As the Fermi level rises through the gap, the defect's charge goes from +1 to 0. (+1/0) isn't settled: at a charge of 0, the study in r²SCAN, with self-interaction taken out, traps its electron, and the hybrid binds it less than that study does, and by under 0.6 eV if at all, on a structure from that study. It isn't known whether the defect can turn negative.", "Counting from the valence-band top, the study from r²SCAN's energies, in the same gap, has (+1/0) at 4.61 eV. That study's energy at a charge of 0 isn't plain r²SCAN's, whose self-interaction tends to spread a carrier. The trapped electron's energy is taken from its orbital, as calculated in the same structure without that carrier.", "At a charge of +1, it has 4 Y at 2.52 to 2.71 Å and 5 O at 2.82 to 3.06 Å, where O had 4 Y at 2.23 to 2.30 Å and 4 O at 2.79 to 3.04 Å, and lies 0.3 Å off the site.", "With self-interaction taken out, the study in r²SCAN traps an electron 0.78 eV from the conduction-band bottom, at a charge of 0. Methods can differ by half an eV or more on such a carrier, even on one structure.", "At a charge of −1 the extra electrons spread widely from each of the search's usual starting structures that settled in PBEsol, whose conduction band lies too low. So four distorted starting structures were relaxed again at a k-point where that band lies 0.10 eV higher. None gave a settled structure with those electrons localised in the gap. A DX centre isn't ruled out.", "These further numbers aren't settled. A state at a charge of 0 isn't counted, since a carrier is bound less than in r²SCAN with its self-interaction taken out. If it is counted, then by HSE06's own states, at +1 and 0, (+1/0) lies 0.48 eV below the conduction-band bottom.", "No starting structure put a second electron into the first one's distortion, so a state with two may lie lower than any here, which would deepen its level or add one.", "HSE06 often makes so wide a gap too narrow, by a few tenths of an eV or, in the widest, by over 2 eV, so levels may lie further from one edge or both than is given, and one just inside the true gap may be missed.", "The remaining notes are on the crystal's structure and ground state.", "The crystal lies 66 meV per atom above another structure of this formula, one built by analogy with a form of Ho₃ScO₆, in space group R-3."], "on_the_method": {"known_error": "Twenty donors' levels were 0.13 eV from measured ones on average, but the eight deeper than 0.1 eV were 0.3 off and the worst 1.2."}}, "run_times": {"this_property": ["Our DFT code, r²SCAN single point (20 atoms, 36 k-points): 12 s on 4 vCPUs (AMD EPYC).", "Our DFT code, HSE06 single point with band energies (20 atoms, 36 k-points, bands at 3 k-points): 87 s on 16 vCPUs (AMD EPYC).", "Our DFT code, r²SCAN single point with band energies (20 atoms, 64 k-points, bands at 4 k-points): 14 s on 4 vCPUs (AMD EPYC).", "Our DFT code, r²SCAN DFPT Γ-point phonons, permittivity and Born charges with their ground state (20 atoms, 36 k-points, further k-points of its own for the field's response): 52 s on 16 vCPUs (AMD EPYC).", "pydefect, finite-size charge corrections, 20 runs: 2 to 4 s each on 4 vCPUs, summing to 52 s.", "Its runs, timed or not, include those on the perfect crystal, and the semilocal search for the defect's structures."]}}